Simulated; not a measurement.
{"formula": "TaC", "space_group": "Fm-3m", "property": "the elastic constants, and the bulk, shear and Young's moduli", "method": {"name": "small strains, starting from the crystal as relaxed in rev-vdW-DF2", "program": "VASP 6.6.1", "run_in": "rev-vdW-DF2", "as_run": ["VASP strained the relaxed crystal, in rev-vdW-DF2."], "in_general": "The cell is strained slightly along each independent direction, its atoms are relaxed, and the elastic constants are read from the stresses, in the ground state's own method and magnetic order. The moduli are Hill's means for a dense polycrystal at 0 K. They say how a perfect crystal gives at first, and nothing of when it yields or breaks. Our DFT code, VASP or ABINIT gives the forces and stresses, and our own scripts fit the constants to them. Outside our DFT code they also relax the atoms, and they correct VASP's stress for its cutoff."}, "notes": ["VASP strained the relaxed crystal, in rev-vdW-DF2."], "structure": {"cell": {"a": 4.462}, "sites": [["Ta", "4a", 0, 0, 0], ["C", "4b", 0.5, 0.5, 0.5]], "relaxed_in": "rev-vdW-DF2", "starting_structure": "a measured one from the Crystallography Open Database"}, "values": {"bulk_modulus_in_GPa": 334, "shear_modulus_in_GPa": 224, "Young's_modulus_in_GPa": 548}, "notes_on_the_results": {"notes": ["Elastic constants in GPa (atoms relaxed under strains of about 2%): C₁₁ = 753, C₁₂ = 125, C₄₄ = 178.", "A polycrystal, by Hill's mean: bulk modulus 334 GPa, shear modulus 224 GPa, Young's modulus 548 GPa, Poisson's ratio 0.23."]}, "run_times": {"this_calculation": ["The learned potential PET-OMat, finite-difference Hessian to precondition DFT's relaxation, 2 runs (2 atoms): 1 s each on 4 vCPUs (AMD EPYC).", "VASP, rev-vdW-DF2 relaxation in a fixed cell for the elastic constants, 2 runs (2 atoms, 26×26×26 k-mesh, 1 step): 63 to 69 s each on 16 vCPUs (AMD EPYC).", "Together these used 35 vCPU-minutes."]}}